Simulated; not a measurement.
{"formula": "Li4ZrS4", "space_group": "C2/m", "property": "effective masses", "method": {"name": "r²SCAN without spin–orbit coupling or phonons, as the bare bands' conductivity masses, averaged over each edge's carriers at 300 K", "program": "The DFT code and BoltzTraP2 26.3.1", "known_error": "In our tests against HSE06 with spin–orbit coupling, r²SCAN's mean masses were 8% off for the electrons of 12 semiconductors and 13% off for the holes of nine, which were mostly too light."}, "notes": ["A carrier's mass is the harmonic mean over directions.", "The distance to the next band is the least at one k-point, among the states within 0.1 eV of the edge.", "Values are capped at 50 mₑ. A heavier mass is only rough, and the interpolation's noise can make it far too light.", "Coordinates of k are in the reciprocal axes of the conventional cell.", "The remaining notes are on the crystal's structure and ground state.", "The gap in r²SCAN is typically 20 to 30% too narrow, by our tests."], "values": {"electron_mass_mₑ": 0.75, "electron_masses_by_direction_mₑ": {"along b": 0.28, "along a": 2.5, "normal to the ab plane": "over 50"}, "electron_density_of_states_mass_mₑ": 2.6, "effective_density_of_conduction_states_at_300_K_per_cm3": 1.1e+20, "conduction_bottom_at": "zone-boundary point k = (1, 0, −0.5)", "distance_to_the_next_conduction_band_eV": 1.38, "hole_mass_mₑ": 0.69, "hole_masses_by_direction_mₑ": {"along b": 0.3, "normal to the ab plane": 1.5, "along a": 3.2}, "hole_density_of_states_mass_mₑ": 1.1, "effective_density_of_valence_states_at_300_K_per_cm3": 2.8e+19, "valence_top_at": "zone-boundary point k = (1, 0, −0.5)", "distance_to_the_next_valence_band_eV": 0.34}, "structure": {"cell": {"a": 12.435, "b": 3.734, "c": 9.197, "beta": 125.78}, "sites": [["Li", "4i", 0.2074, 0, 0.8168], ["Li", "4i", 0.35, 0, 0.6231], ["Zr", "2a", 0, 0, 0], ["S", "4i", 0.2299, 0, 0.2991], ["S", "4i", 0.4231, 0, 0.1169]], "relaxed_in": "r²SCAN", "starting_structure": "a calculated one from the Alexandria database"}, "ground_state": {"method": "r²SCAN", "program": "dft", "energy_above_hull_meV_per_atom": 39, "magnetic_order": "none"}, "notes_on_the_results": {"notes": ["Electrons, whose edge lies at the zone-boundary point k = (1, 0, −0.5): 0.28 mₑ along b, 2.49 along a and 2000 normal to the ab plane, with a harmonic mean of 0.75. Their density-of-states mass, with all bands and valleys, is 2.62 mₑ. At the edge's own wavevector, the next band lies 1.51 eV higher. Among the states within 0.1 eV of the edge, that vertical distance falls to about 1.38 eV."]}, "run_times": {"this_property": ["r²SCAN single point with band energies (9 atoms, 60 k-points, bands at 88 k-points): 8 s on 4 vCPUs (Intel Xeon).", "r²SCAN single point with band energies, 4 runs (9 atoms, 60 k-points): from 4 s (bands at 254 k-points) to 10 s (bands at 276 k-points) on 16 vCPUs, summing to 28 s.", "BoltzTraP2, band interpolation and Boltzmann transport (9 atoms, 3 bands, 586 irreducible k-points): 6 s on 4 vCPUs (Intel Xeon).", "Together these used 8.4 vCPU-minutes."]}}